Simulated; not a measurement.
{"formula": "TiNb6Mo5", "space_group": "Cmmm", "property": "orbital make-up of the electronic states", "method": {"name": "r²SCAN, with Löwdin's projections of the states", "program": "our DFT code", "known_error": "In our tests on 61 crystals, our DFT code and VASP agreed within 0.05 eV on a centre and 1 point on a share nine times in ten, but another choice of orbitals often changes a share by 10 to 60% of itself, and typically moves a centre by 0.1 eV, or by 0.3 for an early metal's d and 0.7 for a metal's p."}, "notes": ["Our DFT code projects the states on free atoms' orbitals, made orthogonal by Löwdin's method, and our own script averages over energy, so counts and shares are approximate.", "A shell's centre is the mean energy of the middle 80% of its filled states, over all its element's atoms, and its marks are the means around their 10% and 90% points. Its count includes its share of the bonds, so a formally empty shell has one too.", "Energies are from the Fermi level, and states are counted down to −17 eV. A shell may have gaps between its marks, so its centre is a mean and needn't be a level. Weight in a distant band can pull a mark far out, and the centre too.", "Densities of states are of both spins, and are converged to about 5%, except beside narrow peaks and in dips. Those at the Fermi level are averaged over about 0.1 eV, so beside a steep edge they take in its tail.", "The rest of the states lies in shells that aren't named, such as most elements' outer s, or in no orbital, as between the atoms. Most metals' empty p shells aren't projected on, so their neighbours' counts and shares take in part of that weight."], "structure": {"cell": {"a": 4.558, "b": 13.661, "c": 6.467}, "sites": [["Ti", "2a", 0, 0, 0], ["Nb", "4l", 0, 0.5, 0.2548], ["Nb", "8n", 0, 0.1689, 0.2524], ["Mo", "2d", 0, 0, 0.5], ["Mo", "4i", 0, 0.3364, 0], ["Mo", "4j", 0, 0.3332, 0.5]], "relaxed_in": "r²SCAN", "starting_structure": "a calculated one from the Alexandria database"}, "values": {"filled_shells": {"Ti 3d": {"electrons_per_atom": 2.8, "centre_eV": -1.3, "lower_mark_eV": -3.2, "upper_mark_eV": -0.1}, "Nb 4d": {"electrons_per_atom": 4.2, "centre_eV": -1.98, "lower_mark_eV": -3.7, "upper_mark_eV": -0.4}, "Mo 4d": {"electrons_per_atom": 5.3, "centre_eV": -1.94, "lower_mark_eV": -3.6, "upper_mark_eV": -0.5}}, "states_at_the_fermi_level_per_eV_per_atom": 0.91, "mean_states_per_eV_per_atom_in_ranges_from_the_fermi_level": {"−1.5 to 0 eV": 1.28, "−0.3 to 0 eV": 1.1, "0 to 0.3 eV": 0.67, "0 to 1.5 eV": 0.54}, "shares_at_the_fermi_level_percent": {"Nb 4d": 39, "Mo 4d": 30, "Ti 3d": 16, "the rest": 15}, "states_at_the_fermi_level_per_eV_per_atom_of_its_element": {"Ti 3d": 1.79, "Nb 4d": 0.71, "Mo 4d": 0.66}}, "ground_state": {"method": "r²SCAN", "program": "our DFT code", "energy_above_hull_meV_per_atom": 18, "magnetic_order": "none"}, "notes_on_the_results": {"notes": ["Within 1.5 eV of the Fermi level the density of states, per eV and atom and averaged over about 0.1 eV, is highest (1.61) at −0.65 eV. It stays above half of that from −2.28 to +0.08 eV, which reaches beyond those 1.5 eV. Within 1.5 eV of the Fermi level it is lowest (0.42) at +1.35 eV."]}, "run_times": {"this_property": ["Our DFT code, r²SCAN single point with density of states (12 atoms, 384 k-points, 2,250-point k-mesh for the density of states): 49 s on 16 vCPUs (AMD EPYC)."]}}